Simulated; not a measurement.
{"formula": "Zr2WO4(PO4)2", "space_group": "Pbcn", "property": "point defect", "of": {"defect": "interstitial Zr"}, "method": {"name": "r²SCAN supercell at one k-point, searched from several starting structures in PBEsol, relaxed in VASP, given its energies by single points in our DFT code, corrected for its size, and set against HSE06's band edges", "program": "VASP 6.6.1 for the supercells' structures, with our DFT code for their energies, our DFT code for the band edges and the permittivity, and pydefect 0.10.1 for the correction", "known_error": "This sort of defect wasn't checked systematically, but donors' levels deeper than 0.1 eV were 0.4 eV from measured ones on average, and anion vacancies' 0.6 eV; formation energies were 0.5 eV off for Schottky and Frenkel pairs, nearly all in halides, and a like calculation of neutral oxygen vacancies was 0.8 eV off. All those tests but the oxygen vacancies' had VASP's energies for the supercells, and not our DFT code's. The cells weren't relaxed again in our DFT code, which would usually change the energies only slightly. A capture's relaxation and emission peak are more sensitive to that."}, "notes": ["Charges from +4 to +2 were calculated, in a supercell of 68 atoms whose images lie 9.2 Å apart. There, at one mean-value k-point, away from Γ, VASP relaxed eleven defect structures with PBEsol, and then, with r²SCAN, the best at each charge that the defect held. A relaxation stops, often at its first step in the second functional, once it is predicted to gain under 4 meV more in the first or 8 meV in the second, and that gain is counted. One that runs out of steps may have up to 50 meV left. The size correction (after Kumagai and Oba) uses a static permittivity of 8.0 to 9.4 by axis.", "Where Zr has a partly filled d or f shell, its levels are less sure, since r²SCAN misplaces such a shell.", "The remaining notes are on the crystal's structure and ground state.", "In a wide-gap oxide of Ti, V, Nb, Ta, Mo or W, the gap in r²SCAN is typically 0 to 15% below the measured edge of absorption, by our tests."], "caution": "Some of these results are doubtful; see the notes after them.", "values": {"host_band_gap_eV": 5.28, "stable_charges": [4, 3, 2, 1], "further_charges_may_be_stable": true, "transition_levels": [{"charges": "+4/+3", "above_valence_band_eV": 3.27, "below_conduction_band_eV": 2.01}, {"charges": "+3/+2", "above_valence_band_eV": 4.08, "below_conduction_band_eV": 1.19}, {"charges": "+2/+1", "above_valence_band_eV": null, "below_conduction_band_eV": null}], "formation_energy_with_fermi_level_at_valence_band_top_eV": {"+4": -8.2, "+3": -4.93, "+2": -0.85, "+1": null}, "formation_energy_with_fermi_level_in_mid_gap_eV": 2.35, "growth_for_these_energies": {"favours_the_defect": "most", "chemical_potentials_from_elements_at_0_K_eV": {"Zr": -6.65}, "in_equilibrium_with": ["solid WO₃ from the Materials Project", "solid W₉O₂₆ (structure by analogy)", "solid ZrO₂ from the Materials Project"]}, "opposite_growth": {"chemical_potentials_from_elements_at_0_K_eV": {"Zr": -9.36}, "in_equilibrium_with": ["O₂ gas at 1000 K and 1 bar", "solid Zr₂O(PO₄)₂ from the Materials Project", "solid ZrP₂O₇ (structure by analogy)"], "adds_to_formation_energy_eV": 2.71}, "unpaired_electrons": {"+4": 0, "+3": 1, "+2": 2}, "capture_of_a_carrier": {"charge_before": 3, "captures": "hole", "zero_phonon_line_eV": 3.27, "relaxation_energy_eV": 1.1, "mean_phonon_energy_meV": 74, "huang_rhys_factor": 15.0, "classical_barrier_to_nonradiative_capture_eV": 1.06, "emission_peak_if_radiative_eV": 2.16, "emission_width_at_300_K_eV": 0.71}}, "structure": {"cell": {"a": 12.385, "b": 9.23, "c": 9.407}, "sites": [["Zr", "8d", 0.1307, 0.226, 0.0479], ["W", "4c", 0, 0.5384, 0.25], ["P", "8d", 0.1433, 0.1169, 0.3947], ["O", "8d", 0.0279, 0.1698, 0.4168], ["O", "8d", 0.0701, 0.3503, 0.8727], ["O", "8d", 0.0939, 0.4263, 0.1602], ["O", "8d", 0.1517, 0.0449, 0.9289], ["O", "8d", 0.1764, 0.1412, 0.239], ["O", "8d", 0.2192, 0.2008, 0.4935]], "relaxed_in": "r²SCAN", "starting_structure": "a calculated one from the Materials Project"}, "ground_state": {"method": "r²SCAN", "program": "our DFT code", "energy_above_hull_meV_per_atom": 5, "magnetic_order": "none"}, "notes_on_the_results": {"notes": ["Aligned by the mean electrostatic potential, HSE06's valence-band top lies 0.78 eV below r²SCAN's, and its conduction-band bottom 0.36 eV above r²SCAN's, whose gap is 4.14 eV with the supercell's settings. These values leave out spin–orbit coupling, which narrows the ground state's gap by 0.02 eV. Unless it is said below, a deep level stays put while those edges move, so its depth changes by that edge's shift.", "The formation energies and levels are from single points in our DFT code with r²SCAN, at the same k-point, on the structures that VASP relaxed: the perfect cell's and the defect's at charges of +4, +3 and +2. The elements' energies are our DFT code's too, as the chemical potentials are. The structures, the spins, the orbitals that decide which states count, the band masses and the relaxation that follows a capture are VASP's. So are r²SCAN's own gap and band edges above, and the energy by which the perfect crystal traps a carrier, which therefore compares only roughly with the energies here.", "The level (+2/+1) isn't given: a further electron may well be held like the one before it, but this method can't show how deeply. It isn't known whether the defect can turn negative.", "At a charge of +4, it has 7 O at 2.15 to 2.25 Å. At a charge of +3, with one unpaired electron and 81% of the atoms' spin on one Zr, it has 7 O at 2.19 to 2.34 Å. At a charge of +2, with two unpaired electrons and 80% of the atoms' spin on one W and one Zr, it has 7 O at 2.21 to 2.37 Å.", "These energies put the crystal 5 meV per atom above its competing phases of other formulas, which is within the functional's error, so it is taken as level with them, which narrows the chemical potentials' range or fixes them. From its element at 0 K, whatever else that would form, it costs 6.65 eV less.", "At a charge of +3 the defect can capture a hole from the valence-band top, which frees 3.27 eV. The atoms then move, by 2.1 amu^½ Å in mass-weighted distance, and give 1.10 eV to phonons, so the emission peaks at 2.16 eV. Of that relaxation, 0.52 eV is the correction for the cell's size, mostly for the ions' polarisation beyond it. The motion and its forces are only those within the cell. By the forces that set off that motion, the phonons' mean energy is 74 meV, and so the Huang–Rhys factor is 15. That makes the band 0.67 eV wide at half its height in the cold, and 0.71 eV at 300 K. The two states' parabolas cross 1.1 eV up, which is the classical barrier to capture without light. Any error in HSE06's gap passes into these energies. Stiff modes rule the phonons' mean energy, so the Huang–Rhys factor is a lower bound. This isn't the light of a transition within Zr's own d or f shells, which wasn't calculated. The hole is taken from its band's edge, though by this method it first traps itself in this crystal, by 0.88 eV, which would lower the zero-phonon line by as much. In our tests in GaN, this method's emission peaks were 0.15 to 0.9 eV too low.", "Whether a charge more negative than +1 is stable isn't known, since that turns on an energy that this method can't give.", "These numbers aren't settled, and are only for information. With the Fermi level at the valence-band top, the formation energy came out at 4.17 eV or less at a charge of +1 and 9.20 eV or less at 0. A bound isn't a run's energy, but that of the next charge with a weakly bound carrier added.", "O₂ is taken as no richer than at 1000 K and 1 bar, and all else is at 0 K. With the Fermi level less than 2.05 eV above the valence-band top its energy is below zero, so it would form until it had pushed the Fermi level back.", "The size correction reaches 3.6 eV, so the energy at a charge of +4 and +3 is less sure. Each charge's spin was chosen at a k-point that splits degenerate levels, and in PBEsol unless another came close there, so a higher one may be the true one. Only its likeliest places were calculated, so a lower one may have been missed. Only the nearest neighbours are listed, so longer bonds may be left out. In such a compound of W, HSE06's gap may be too wide as well as too narrow, and the levels' depths err with it. The edges' error also passes into the formation energies of charged states, and of those with a shallow or localised carrier."]}, "run_times": {"this_property": ["Our DFT code, HSE06 single point with band energies (68 atoms, 4 k-points, bands at 3 k-points): 6.5 min on 32 vCPUs (AMD EPYC).", "Our DFT code, r²SCAN single point with band energies (68 atoms, 24 k-points, bands at 4 k-points): 24 s on 16 vCPUs (AMD EPYC).", "Our DFT code, r²SCAN DFPT Γ-point phonons, permittivity and Born charges with their ground state (68 atoms, 8 k-points, further k-points of its own for the field's response): 4.9 min on 16 vCPUs (AMD EPYC).", "pydefect, finite-size charge corrections, 17 runs: 2 to 3 s each on 4 vCPUs (AMD EPYC), summing to 42 s.", "Our DFT code, r²SCAN single point, 4 runs (1 k-point): from 25 s (69 atoms, charged cell) to 1.8 min (69 atoms, spin-polarised, charged cell) on 4 vCPUs (Intel Xeon), summing to 4.3 min.", "Its runs, timed or not, include those on the perfect crystal, and any on an element, but not those behind its hull of competing phases."]}}